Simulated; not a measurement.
{"formula": "LiGeNbO5", "space_group": "Pnma", "property": "electronic permittivity and Born charges", "method": {"name": "HSE06 perturbation theory, with the ions held, on the structure from r²SCAN", "program": "dft", "known_error": "In our tests of HSE06 on 19 crystals without moments, the electronic permittivity was typically 2% from the measured one, and at worst 35% too low."}, "notes": ["The indices and the reflectance, at normal incidence, hold well below the gap and above the vibrations, and the polarisability is by Clausius and Mossotti's relation. A single permittivity is a mean over directions, and the single index and the reflectance follow from the mean electronic permittivity. The principal indices are listed lowest first, and the birefringence is their spread.", "Tensors have x along a and y in the plane of a and b, and a Born tensor is that of the atom at its site's listed position, with a row for each direction of the field. An element's sites are numbered in the structure's order.", "The structure's stability wasn't tested in HSE06.", "The remaining notes are on the crystal's structure and ground state.", "In a wide-gap oxide of Ti, V, Nb, Ta, Mo or W, the gap in r²SCAN is typically 0 to 15% below the measured edge of absorption, by our tests."], "caution": "Some of these results are doubtful; see the notes after them.", "values": {"electronic_permittivity": 3.53, "refractive_index": 1.88, "principal_refractive_indices": [1.83, 1.888, 1.918], "birefringence": 0.087, "reflectance_below_the_gap": 0.093, "electronic_polarisability_Å3_per_formula_unit": 10.7, "electronic_permittivity_tensor": [[3.68, 0, 0], [0, 3.57, 0], [0, 0, 3.35]], "born_charges_e": [{"site": "Li", "mean": 1.19, "tensor": [[1.24, 0.13, -0.09], [-0.08, 1.06, -0.21], [0.31, -0.23, 1.28]]}, {"site": "Ge", "mean": 3.94, "tensor": [[3.58, 0, -0.17], [0, 4.42, 0], [0.13, 0, 3.82]]}, {"site": "Nb", "mean": 5.92, "tensor": [[6.55, 0, 0.85], [0, 6.07, 0], [0.56, 0, 5.13]]}, {"site": "O1", "mean": -2.24, "tensor": [[-4.6, 0, 0.36], [0, -1.06, 0], [-0.16, 0, -1.06]]}, {"site": "O2", "mean": -2.16, "tensor": [[-1.91, 0, -1.02], [0, -1.45, 0], [-0.57, 0, -3.11]]}, {"site": "O3", "mean": -2.17, "tensor": [[-2.42, 0, -1.71], [0, -1.25, 0], [-1.22, 0, -2.84]]}, {"site": "O4", "mean": -2.24, "tensor": [[-1.22, 0.19, 0], [0.27, -3.9, -0.24], [-0.12, -0.6, -1.61]]}]}, "structure": {"cell": {"a": 7.77, "b": 6.713, "c": 7.519}, "sites": [["Li", "4a", 0, 0, 0], ["Ge", "4c", 0.1304, 0.25, 0.3671], ["Nb", "4c", 0.3381, 0.25, 0.7729], ["O", "4c", 0.1148, 0.25, 0.8369], ["O", "4c", 0.3152, 0.25, 0.4997], ["O", "4c", 0.444, 0.25, 0.0008], ["O", "8d", 0.1245, 0.0399, 0.232]], "relaxed_in": "r²SCAN", "starting_structure": "a measured one from the Crystallography Open Database"}, "measured": ["The measured electronic permittivity is 4.38, along a, at room temperature, from a fit to infrared reflectance, on a single crystal (Yakovlev et al., Physics of the Solid State, 2024). In this crystal's measurements the axes have been renamed where needed, so that they should be the calculated cell's. The papers may name them otherwise.", "The measured electronic permittivity is 4.79, along b, at room temperature, from a fit to infrared reflectance, on a single crystal (Yakovlev et al., Physics of the Solid State, 2024). In this crystal's measurements the axes have been renamed where needed, so that they should be the calculated cell's. The papers may name them otherwise.", "The measured electronic permittivity is 4.4, along c, at room temperature, from a fit to infrared reflectance, on a single crystal (Yakovlev et al., Physics of the Solid State, 2024). In this crystal's measurements the axes have been renamed where needed, so that they should be the calculated cell's. The papers may name them otherwise."], "ground_state": {"method": "r²SCAN", "program": "dft", "energy_above_hull_meV_per_atom": 5, "magnetic_order": "none"}, "notes_on_the_results": {"notes": ["Those differ slightly, which adds to the error of any difference between the runs, and can by itself fail a check.", "The field's k-mesh was a little too coarse. So HSE06's response is corrected by two thirds of the change that r²SCAN shows from that mesh to a converged one, since HSE06's electronic permittivity changed by about that share in our tests. Uncorrected, the mean electronic permittivity is 3.50."]}, "run_times": {"this_property": ["HSE06 single point (32 atoms, 8 k-points): 35 s on 16 vCPUs (Intel Xeon).", "HSE06 DFPT permittivity and Born charges with their ground state (32 atoms, 8 k-points): 14 min on 16 vCPUs (Intel Xeon).", "r²SCAN DFPT permittivity and Born charges with their ground state (32 atoms, 8 k-points): 1.8 min on 16 vCPUs (Intel Xeon).", "r²SCAN DFPT permittivity and Born charges with their ground state (32 atoms, 36 k-points, further k-points of its own for the field's response): 28 s on 16 vCPUs (AMD EPYC).", "Together these used 4.5 vCPU-hours."]}}